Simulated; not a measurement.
{"material": "A free film of monoclinic (P2₁/c) HfO2 with (001) faces, 8 layers of cations thick, at its crystal's own lattice, with 2 × (O replaced by 2 F) on each face of the cell", "series": ["A free film of monoclinic (P2₁/c) HfO2 with (001) faces, 8 layers of cations thick, at its crystal's own lattice, with both faces ended alike. What changes is the ending.", "A free film of monoclinic (P2₁/c) HfO2 with (001) faces, at its crystal's own lattice, with 2 × (O replaced by 2 F) on each face of the cell. What changes is the thickness.", "A free film of a compound in the phase monoclinic (P2₁/c) with (001) faces, 8 layers of cations thick, at its crystal's own lattice, with 2 × (O replaced by 2 F) on each face of the cell. What changes is the compound.", "A free film of HfO2 with faces that come from the fluorite cube's {100}, 8 layers of cations thick, at its crystal's own lattice, with 2 × (O replaced by 2 F) on each face of the cell. What changes is the phase and its face."], "method": "Plane-wave PAW DFT in VASP 6.6.1, with static nuclei and a 600 eV cutoff, on a neutral periodic film of Hf16O28F8 with 14 Å of vacuum and a dipole correction. It was cut from the crystal's r²SCAN+rVV10 structure (indexed on a cell of 5.087, 5.183 and 5.249 Å at 90.0°, 99.3° and 90.0°), with a face of 5.087 × 5.183 Å at 90.0°. Energies are on a 2×2 k-mesh that is shifted off Γ. Levels are on a 2×2 one with Γ, which can miss a band's edge, and so are HSE06's energies, as differences from r²SCAN+rVV10's. One-shot HSE06 is HSE06's energy and levels on r²SCAN+rVV10's orbitals, without self-consistency. There is no vibrational energy, substrate or electrode. The learned potential PET-MAD, with an electrostatic term of ours, relaxed 519 arrangements of a face on 1 cut of the crystal, with the inside held, and then 12 whole films. It also relaxed 6 starts made from the forms that like films take at another thickness or strain, in a smaller cell or in a like compound. With steps from PET-MAD, r²SCAN+rVV10 relaxed 1 structure. No larger cell was searched, and no other phase unless this film or a like one fell into it. Every atom was free, with no symmetry. The other functionals' values are single points on that structure and on its crystal's. By our own marks, a film keeps its phase if at most a twentieth of its middle layers' bonds break, as few are new, and as vectors they lie within 0.42 Å of the crystal's on average. A bond that moves by over 1.2 Å counts as broken.", "known_errors": ["We have no measured energy for this sort of ending.", "The crystals' ionisation energies in HSE06, one-shot or self-consistent, against 9 from photoemission on oxides and GaN: 7% off on average (our mark is 10%), and 3 are too large in size; the changes between them are 71% off (mark 50%), and 24 of 27 go the right way. This missed our marks.", "A search with twice the effort, from another seed, found a lower form, by over 0.02 J/m², in 3 of 34 films with an ending or moved ions that keep their phase. The largest gain was 0.09 J/m², or 8% of their mean surface energy.", "The records give the forms so found, but a film with no such start may have missed as much.", "In PBEsol, Quantum ESPRESSO's energies for each area differ from VASP's by 1.1% on average, in 82 of our bare films.", "On average over the 348 of our bare HfO2 films that had both, one-shot HSE06 differs from self-consistent HSE06 by 0.3% in the energy for each area, +0.05 eV (+0.6%) in the ionisation energy and +0.13 eV (+2.5%) in the gap.", "Another code, our DFT code, with its own PAW files, puts the polar, antipolar and tetragonal crystals' r²SCAN+rVV10 energies over the monoclinic's within 2.1 meV per cation of VASP's, and within 3.5%."], "thickness_at_the_crystal's_density_nm": 2.07, "r²SCAN+rVV10_phase": "Of the 70 bonds that its middle has as cut, it has broken 0, and it has made 0 new. As vectors they lie 0.01 Å from the crystal's. The coordination there is 6.8. So it keeps its phase.", "energies": {"about": "The film's energy over that of its crystal and the gases, for the area of its two faces, so it's their mean. The cell takes up 8 HF and gives off 4 H2O, as free molecules at 0 K.", "surface_energy_J_per_m2": {"r²SCAN+rVV10": -0.941, "r²SCAN": -1.093, "PBEsol": -0.896, "LDA": -1.017, "one-shot HSE06": -0.961, "HSE06": -0.964}, "the_compound's_usual_phase": "monoclinic (P2₁/c)", "the_film's_energy_over_that_phase's_crystal_and_the_gases_meV_per_cation": {"r²SCAN+rVV10": -193.5, "r²SCAN": -224.8, "PBEsol": -184.3, "LDA": -209.2, "one-shot HSE06": -197.6, "HSE06": -198.3}, "coverage": "7.59 × (O replaced by 2 F) per nm²", "energy_of_the_change_from_the_bare_film_eV": {"for": "each (O replaced by 2 F)", "r²SCAN+rVV10": -2.452, "r²SCAN": -2.358, "PBEsol": -2.137, "LDA": -2.47, "one-shot HSE06": -2.124, "HSE06": -2.123, "methods_agree_on_the_sign": "yes"}}, "r²SCAN+rVV10_stress": {"about": "The film's stress beyond its crystal's, as the mean of its two faces. It's positive where a face would shrink, and x is along the cell's first axis.", "surface_stress_N_per_m": {"xx": -0.77, "yy": -0.3, "xy": -1.4}}, "levels_eV": {"the_top's_vacuum_over_the_bottom's": {"r²SCAN+rVV10": 0.0, "r²SCAN": 0.0, "PBEsol": 0.0, "LDA": 0.0, "HSE06": 0.0}, "about_the_edges": "Against the vacuum beside each face. The film's own edges are its last filled and first empty levels, wherever in the film they lie. The crystal's edges are those of the bulk, placed by the mean potential at the middle layers' cations, so they leave out surface states and confinement.", "the_film's_own_edges": {"r²SCAN+rVV10": {"top": {"ionisation_energy": 9.53, "electron_affinity": 4.9}, "bottom": {"ionisation_energy": 9.53, "electron_affinity": 4.9}, "gap": 4.63}, "one-shot HSE06": {"top": {"ionisation_energy": 10.27, "electron_affinity": 4.43}, "bottom": {"ionisation_energy": 10.27, "electron_affinity": 4.43}, "gap": 5.84}, "HSE06": {"top": {"ionisation_energy": 10.39, "electron_affinity": 4.64}, "bottom": {"ionisation_energy": 10.39, "electron_affinity": 4.64}, "gap": 5.74}}, "the_crystal's_edges": {"r²SCAN+rVV10": {"top": {"ionisation_energy": 9.48, "electron_affinity": 4.93}, "bottom": {"ionisation_energy": 9.48, "electron_affinity": 4.93}, "gap": 4.55}, "one-shot HSE06": {"top": {"ionisation_energy": 10.22, "electron_affinity": 4.46}, "bottom": {"ionisation_energy": 10.22, "electron_affinity": 4.46}, "gap": 5.76}, "HSE06": {"top": {"ionisation_energy": 10.33, "electron_affinity": 4.68}, "bottom": {"ionisation_energy": 10.33, "electron_affinity": 4.68}, "gap": 5.66}}, "change_in_the_crystal's_ionisation_energy_from_the_bare_film_as_the_faces'_mean": {"r²SCAN+rVV10": 1.73, "one-shot HSE06": 1.73, "HSE06": 1.86, "methods_agree_on_the_sign": "yes"}}, "r²SCAN+rVV10_structure": {"about": "Coordinations are Hoppe's effective ones, with their weighted bond lengths. An anion's charge is Bader's, with its hydrogens'. A face's anions are those down to 1.2 Å under its outer layer of cations.", "space_group_within_0.05_A": "P-1", "its_cut_leaves_two_like_faces": true, "the_crystal": {"coordination": 6.8, "bond_A": 2.125, "bader_charge_e": 2.65, "anions": ["4 O on 3 cations at 2.08 Å, -1.30 e", "4 O on 4 cations at 2.19 Å, -1.35 e"]}, "layers_of_cations_from_the_top": {"coordination": [6.5, 6.8, 6.8, 6.8, 6.8, 6.8, 6.8, 6.5], "bond_A": [2.074, 2.128, 2.125, 2.125, 2.125, 2.125, 2.128, 2.074], "bader_charge_e": [2.74, 2.65, 2.65, 2.65, 2.65, 2.65, 2.65, 2.74]}, "spacings_between_them_A": [2.627, 2.589, 2.59, 2.59, 2.59, 2.589, 2.627], "their_changes_from_the_crystal's_percent": [1.4, 0.0, 0.0, 0.0, 0.0, 0.0, 1.4], "each_face's_anions_and_any_foreign_ones_inside": {"top": ["1 F on 1 cation at 1.89 Å, -0.66 e", "3 F on 2 cations at 2.08 Å, -0.73 e", "1 O on 3 cations at 2.08 Å, -1.30 e"], "bottom": ["1 F on 1 cation at 1.89 Å, -0.66 e", "3 F on 2 cations at 2.08 Å, -0.73 e", "1 O on 3 cations at 2.08 Å, -1.30 e"]}, "cell_A": [[5.087, 0.0, 0.0], [0.0, 5.183, 0.0], [0.0, 0.0, 36.3]], "fractional_positions": {"F": "0.5459 0.8804 0.8072; 0.2129 0.2691 0.7823; 0.0946 0.7512 0.7790; 0.7604 0.1612 0.7568; 0.2456 0.8364 0.2431; 0.9118 0.2463 0.2210; 0.7926 0.7285 0.2177; 0.4603 0.1182 0.1928", "Hf": "0.4188 0.9498 0.7593; 0.9968 0.4653 0.7421; 0.5086 0.5405 0.6845; 0.0804 0.0405 0.6723; 0.5949 0.9581 0.6131; 0.1625 0.4581 0.6010; 0.6774 0.5405 0.5417; 0.2456 0.0405 0.5297; 0.7604 0.9575 0.4703; 0.3286 0.4575 0.4583; 0.8435 0.5399 0.3990; 0.4111 0.0399 0.3869; 0.9257 0.9574 0.3277; 0.4975 0.4574 0.3155; 0.0092 0.5325 0.2578; 0.5872 0.0480 0.2407", "O": "0.6469 0.6581 0.7378; 0.3013 0.2350 0.7159; 0.1974 0.7526 0.7117; 0.8548 0.3450 0.6903; 0.7337 0.8431 0.6662; 0.3874 0.2595 0.6450; 0.2855 0.7413 0.6402; 0.9390 0.1565 0.6193; 0.8180 0.6564 0.5947; 0.4705 0.2403 0.5739; 0.3695 0.7580 0.5688; 0.0219 0.3421 0.5480; 0.9010 0.8421 0.5234; 0.5536 0.2579 0.5026; 0.4525 0.7401 0.4974; 0.1050 0.1559 0.4766; 0.9841 0.6560 0.4520; 0.6366 0.2400 0.4312; 0.5355 0.7577 0.4261; 0.1880 0.3415 0.4053; 0.0672 0.8413 0.3807; 0.7206 0.2567 0.3597; 0.6187 0.7384 0.3550; 0.2723 0.1550 0.3338; 0.1515 0.6532 0.3097; 0.8087 0.2452 0.2883; 0.7048 0.7629 0.2840; 0.3590 0.3395 0.2622"}}, "run_times": ["a crystal's r²SCAN+rVV10 relaxation in VASP, with steps from PET-MAD (12 atoms): 473 s on 16 vCPUs (AMD EPYC).", "a search of the faces with the learned potential PET-MAD, 5 runs (48 to 52 atoms): 94 to 182 s each on 16 vCPUs (AMD EPYC, Intel Xeon).", "a film's r²SCAN+rVV10 relaxation in VASP, with steps from PET-MAD, 2 runs (48 to 52 atoms): 664 to 840 s each on 16 vCPUs (AMD EPYC, Intel Xeon).", "relaxations with the learned potential PET-MAD, 3 runs (48 to 52 atoms): 30 to 64 s each on 8 vCPUs (AMD EPYC).", "a film's single points in VASP, in r²SCAN+rVV10, r²SCAN, PBEsol and the LDA, with Bader's charges by critic2, 2 runs (48 to 52 atoms): 1,329 to 1,345 s each on 16 vCPUs (AMD EPYC, Intel Xeon).", "a film's one-shot HSE06 single point in VASP, after one in r²SCAN+rVV10, 2 runs (48 to 52 atoms): 852 to 907 s each on 16 vCPUs (AMD EPYC, Intel Xeon).", "a film's HSE06 single point in VASP, after one in r²SCAN+rVV10, 2 runs (48 to 52 atoms): 2,673 to 3,523 s each on 32 vCPUs (AMD EPYC).", "a crystal's single points in VASP, in r²SCAN+rVV10, r²SCAN, PBEsol and the LDA, with Bader's charges by critic2 (12 atoms): 188 s on 8 vCPUs (AMD EPYC).", "a crystal's one-shot HSE06 single point in VASP, after one in r²SCAN+rVV10, 2 runs (12 atoms): 135 to 137 s each on 8 vCPUs (AMD EPYC).", "a crystal's HSE06 single point in VASP, after one in r²SCAN+rVV10 (12 atoms): 495 s on 16 vCPUs (AMD EPYC).", "a crystal's single points in VASP, in r²SCAN+rVV10, r²SCAN, PBEsol and the LDA, with Bader's charges by critic2 (12 atoms): 176 s on 16 vCPUs (AMD EPYC).", "a crystal's HSE06 single point in VASP, after one in r²SCAN+rVV10 (12 atoms): 583 s on 32 vCPUs (AMD EPYC).", "a molecule's r²SCAN+rVV10 relaxation in VASP, and its single points in the other functionals, 2 runs (2 to 3 atoms): 457 to 496 s each on 16 vCPUs (AMD EPYC)."]}